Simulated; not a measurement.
{"formula": "(NH4)2SrFe(CN)6", "space_group": "P2_1/c", "property": "orbital make-up of the electronic states", "method": {"name": "r²SCAN+rVV10, with Löwdin's projections of the states", "program": "our DFT code", "known_error": "In our tests on 61 crystals, our DFT code and VASP agreed within 0.05 eV on a centre and 1 point on a share nine times in ten, but another choice of orbitals often changes a share by 10 to 60% of itself, and typically moves a centre by 0.1 eV, or by 0.3 for an early metal's d and 0.7 for a metal's p."}, "notes": ["Our DFT code projects the states on free atoms' orbitals, made orthogonal by Löwdin's method, and our own script averages over energy, so counts and shares are approximate.", "A shell's centre is the mean energy of the middle 80% of its filled states, over all its element's atoms, and its marks are the means around their 10% and 90% points. Its count includes its share of the bonds, so a formally empty shell has one too.", "What a shell has below the lowest energy that is counted, as in the 2s bands of N, O and F, is left out, so its count can be short.", "Energies are from the valence-band top, and states are counted down to −12 eV. A shell may have gaps between its marks, so its centre is a mean and needn't be a level. Weight in a distant band can pull a mark far out, and the centre too.", "The shares of the highest filled and the lowest empty state are means over any states that are degenerate with them. Those within 0.3 eV can differ, since a flatter band nearby can outweigh that state.", "The rest of the states lies in shells that aren't named, such as most elements' outer s, or in no orbital, as between the atoms. Most metals' empty p shells aren't projected on, so their neighbours' counts and shares take in part of that weight.", "The empty d shell of Sr is projected on for the shares, and not for the counts.", "The d shell of Sr is wide enough to take in part of the neighbours' states, so its weight in the filled states can be too high.", "The remaining notes are on the crystal's structure and ground state.", "The gap in r²SCAN+rVV10 is typically 20 to 30% too narrow, by our tests."], "structure": {"cell": {"a": 7.386, "b": 7.401, "c": 13.087, "beta": 124.45}, "sites": [["Sr", "2a", 0, 0, 0], ["Fe", "2d", 0.5, 0, 0.5], ["C", "4e", 0.2775, 0.0268, 0.3326], ["C", "4e", 0.305, 0.6179, 0.0265], ["C", "4e", 0.4167, 0.2207, 0.5322], ["N", "4e", 0.1352, 0.0502, 0.2281], ["N", "4e", 0.1843, 0.6867, 0.0458], ["N", "4e", 0.238, 0.0369, 0.7499], ["N", "4e", 0.3627, 0.1423, 0.0523], ["H", "4e", 0.1174, 0.0003, 0.7627], ["H", "4e", 0.2075, 0.5255, 0.171], ["H", "4e", 0.2333, 0.1748, 0.7408], ["H", "4e", 0.389, -0.0058, 0.8254]], "relaxed_in": "r²SCAN+rVV10", "starting_structure": "a measured one from the Crystallography Open Database"}, "values": {"filled_shells": {"Fe 3d": {"electrons_per_atom": 6.8, "centre_eV": -1.4, "lower_mark_eV": -5.3, "upper_mark_eV": -0.1}, "C 2p": {"electrons_per_atom": 2.4, "centre_eV": -3.81, "lower_mark_eV": -6.7, "upper_mark_eV": -2.4}, "N 2p": {"electrons_per_atom": 3.9, "centre_eV": -4.63, "lower_mark_eV": -8.5, "upper_mark_eV": -1.9}, "H 1s": {"electrons_per_atom": 0.5, "centre_eV": -8.47, "lower_mark_eV": -8.7, "upper_mark_eV": -7.9}}, "shares_within_0.3_eV_of_the_valence_band_top_percent": {"Fe 3d": 72, "N 2p": 25, "Sr 4d": 1, "the rest": 1}, "shares_within_0.3_eV_of_the_conduction_band_bottom_percent": {"C 2p": 39, "Sr 4d": 20, "N 2p": 15, "Fe 3d": 13, "H 1s": 2, "the rest": 11}, "shares_of_the_highest_filled_state_percent": {"Fe 3d": 72, "N 2p": 27, "the rest": 1}, "shares_of_the_lowest_empty_state_percent": {"C 2p": 41, "Sr 4d": 22, "Fe 3d": 16, "N 2p": 16, "H 1s": 1, "the rest": 4}}, "ground_state": {"method": "r²SCAN+rVV10", "program": "our DFT code", "energy_above_hull_meV_per_atom": 107, "magnetic_order": "none"}, "run_times": {"this_property": ["Our DFT code, r²SCAN+rVV10 single point with density of states, 2 runs (48 atoms, 48 k-points, 384-point k-mesh for the density of states): 2.2 to 2.3 min each on 16 vCPUs (AMD EPYC).", "Of these, the runs added for the analysis of the shells (methods run: r²SCAN+rVV10) used 37 vCPU-minutes.", "Of these, the runs added for the analysis of the band edges (methods run: r²SCAN+rVV10) used 35 vCPU-minutes.", "A calculation may also rest on runs that weren't added for it."]}}